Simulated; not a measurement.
{"formula": "Ba3AuAs", "space_group": "C2/m", "property": "relaxed structure and formation energy", "method": {"name": "r²SCAN+rVV10", "program": "dft", "known_error": "On compounds with a large volume per atom in our tests, it missed measured formation enthalpies by 0.06 eV per atom and volumes by 1.7% on average. Its competing phases and elements may have used any of our builds. Put on one zero, their energies agreed within 0.13 meV per atom in nine of ten, but about one magnetic run in fifty ended in another state."}, "notes": ["The values with spin–orbit coupling rest on a further run, with no atom moved and the spins started along c. All the others leave it out.", "The hull is built from a list of measured and predicted phases of these elements, in the same method. Most of those were relaxed by a learned potential and then loosely by DFT, which in a few left the potential's cell as it was.", "In our tests the cohesive energies of 22 transition metals missed by 0.4 eV per atom on average, and a compound carries its elements' errors in proportion.", "The states at the Fermi level are averaged over about 0.1 eV.", "A label such as Ba1 counts that element's sites, in the structure's order.", "The formation energy is relative to bcc Ba, fcc Au and grey As.", "Our list of phases has no other structure of this formula, so none was compared."], "caution": "Some of these results are doubtful; see the notes after them.", "structure": {"cell": {"a": 16.667, "b": 5.645, "c": 9.657, "beta": 125.16}, "sites": [["Ba", "4i", 0.0864, 0, 0.4184], ["Ba", "4i", 0.2504, 0, 0.2379], ["Ba", "4i", 0.4036, 0, 0.0739], ["Au", "4i", 0.3412, 0, 0.6682], ["As", "4i", 0.1554, 0, 0.8134]], "relaxed_in": "r²SCAN+rVV10", "before_relaxation": {"source": "a calculated one from the Alexandria database", "space_group": "C2/m", "cell": {"a": 18.189, "b": 5.177, "c": 10.391, "beta": 121.89}, "sites": [["Ba", "4i", 0.0515, 0, 0.3811], ["Ba", "4i", 0.2635, 0, 0.3225], ["Ba", "4i", 0.3716, 0, 0.0427], ["Au", "4i", 0.3728, 0, 0.7076], ["As", "4i", 0.157, 0, 0.7818]]}}, "values": {"formation_energy_eV_per_atom": -0.919, "energy_above_hull_meV_per_atom": 79, "cohesive_energy_eV_per_atom": 3.63, "band_gap_eV": 0.0, "states_at_fermi_level_per_eV_per_atom": 0.6, "unenhanced_sommerfeld_coefficient_mJ_per_K2_per_mol_of_atoms": 1.4, "density_g_per_cm3": 6.12, "volume_Å3_per_atom": 37.14, "magnetic_order": "ferromagnetic", "kind_of_order_is_decided_in_this_method": true, "net_moment_μB_per_formula_unit": 0.71, "formation_energy_with_spin_orbit_eV_per_atom": -0.917, "band_gap_with_spin_orbit_eV": 0.0, "states_at_fermi_level_with_spin_orbit_per_eV_per_atom": 0.52, "dimensions_of_bonding": 3, "is_polar": false, "nearest_neighbours_Å": {"Ba–As": 3.29, "Ba–Au": 3.36}, "neighbours": {"Ba1": "2 As at 3.29 and 3.30 Å and 3 Au (2 at 3.36 and 1 at 3.47 Å)", "Ba2": "3 As (2 at 3.40 and 1 at 3.44 Å) and 3 Au (1 at 3.51 and 2 at 3.57 Å)", "Ba3": "3 As (2 at 3.37 and 1 at 3.38 Å) and 2 Au at 3.43 and 3.48 Å [BaAs₃, with angles of 77 and 114°]", "Au": "8 Ba at 3.36 to 3.57 Å", "As": "8 Ba at 3.29 to 3.44 Å [AsBa₈ cube]"}, "shortest_distances_of_other_pairs_Å": {"Ba–Ba": 3.7}, "lowest_mixture_of_other_formulas": [{"formula": "Ba5As3", "space_group": "P6_3/mcm", "share_of_atoms": 0.533, "formation_energy_eV_per_atom": -1.288, "structure_is_from": "the Materials Project"}, {"formula": "Ba3Au2", "space_group": "R-3", "share_of_atoms": 0.333, "formation_energy_eV_per_atom": -0.629, "structure_is_from": "the Materials Project"}, {"formula": "BaAu", "space_group": "Pnma", "share_of_atoms": 0.133, "formation_energy_eV_per_atom": -0.756, "structure_is_from": "the Materials Project"}], "energy_above_that_mixture_meV_per_atom": 79}, "notes_on_the_results": {"notes": ["DFT reaches this structure both by itself and after a learned potential has taken the relaxation's first steps. No distortion of lower symmetry was looked for, except any that an order of spins or orbitals brings, so the crystal may be unstable against one.", "The crystal's relaxation moved far from the starting structure.", "Through its 2 As, Ba1 shares an edge with 1 Ba, and corners with 12 Ba (Ba–As–Ba 73 to 176°). Through their 3 As, Ba2 and Ba3 each share a face with 1 Ba, edges with 4 Ba, and corners with 10 Ba (Ba–As–Ba 73 to 176°). That count leaves out Au.", "DFT often gives a metal weak moments that the real one lacks, so this one's may not be real."]}, "run_times": {"relaxation_and_ground_state": ["The learned potential PET-MAD, first guess at the structure, which DFT may not use (10 atoms): 19 s on 4 vCPUs (AMD EPYC).", "r²SCAN+rVV10 single point, 2 runs (10 atoms, 36 k-points, spin-polarised): 25 to 31 s each on 4 vCPUs (AMD EPYC).", "r²SCAN+rVV10 single point, 11 runs (light settings): from 6 s (10 atoms, 108 k-points) to 68 s (20 atoms, 54 k-points, spin-polarised) on 16 vCPUs, summing to 5.7 min.", "r²SCAN+rVV10 relaxation, 6 runs (10 atoms): from 15 s (45 k-points, spin-polarised, 2 steps) to 59 s (270 k-points, spin-polarised, 2 steps) on 16 vCPUs, summing to 3.2 min.", "r²SCAN+rVV10 single point with band energies (10 atoms, 270 k-points, bands at 164 k-points, spin-polarised): 65 s on 16 vCPUs (AMD EPYC).", "r²SCAN+rVV10 single point with density of states (10 atoms, 45 k-points, 360-point k-mesh for the density of states, spin-polarised): 35 s on 16 vCPUs (AMD EPYC).", "r²SCAN+rVV10+SOC single point with density of states (10 atoms, 45 k-points, 360-point k-mesh for the density of states): 84 s on 16 vCPUs (Intel Xeon).", "Together these used 3.3 vCPU-hours."]}}